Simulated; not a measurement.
{"formula": "Ga4TiO8", "space_group": "C2/m", "property": "spin–orbit splittings at the band edges", "method": {"name": "r²SCAN with spin–orbit coupling", "program": "dft", "known_error": "In our tests on 11 semiconductors with no atom heavier than tellurium, r²SCAN's split-off energies were typically 5% under the measured ones (in Carrier and Wei, arXiv:cond-mat/0403409), while its gaps are usually too narrow, and its spin splittings have had only one test against measurement (Sakano et al., arXiv:1205.3005)."}, "notes": ["The bands, and so the gap, were made self-consistent with spin–orbit coupling, with no atom moved.", "The crystal has an inversion, which with time reversal keeps every level twofold, so no band's spins are split.", "Coordinates of k are in the reciprocal axes of the conventional cell.", "The remaining notes are on the crystal's structure and ground state.", "The gap in r²SCAN is typically 20 to 30% too narrow, by our tests."], "values": {"r²SCAN_gap_without_the_coupling_eV": 2.99, "r²SCAN_gap_with_the_coupling_eV": 2.99, "valence_top_at": "near k = (0.35, 0, −0.12)", "conduction_bottom_at": "Γ", "valence_spin_splitting_meV": 0, "valence_spin_splitting_coefficient_α_eV_Å": 0, "conduction_spin_splitting_meV": 0, "conduction_spin_splitting_coefficient_α_eV_Å": 0}, "structure": {"cell": {"a": 12.234, "b": 3.023, "c": 9.494, "beta": 124.29}, "sites": [["Ga", "4i", 0.2402, 0, 0.6362], ["Ga", "4i", 0.4643, 0, 0.2877], ["Ti", "2a", 0, 0, 0], ["O", "4i", 0.1075, 0, 0.689], ["O", "4i", 0.1657, 0, 0.2201], ["O", "4i", 0.3546, 0, 0.5406], ["O", "4i", 0.4428, 0, 0.0794]], "relaxed_in": "r²SCAN", "starting_structure": "a calculated one from the Materials Project"}, "ground_state": {"method": "r²SCAN", "program": "dft", "energy_above_hull_meV_per_atom": 5, "magnetic_order": "none"}, "notes_on_the_results": {"notes": ["Without the coupling, neither edge is a threefold level that lies clear of the other bands, so no split-off energy is given."]}, "run_times": {"this_property": ["r²SCAN+SOC single point with band energies (13 atoms, 81 k-points, with a search for the band edges): 1.8 min on 16 vCPUs (AMD EPYC)."]}}